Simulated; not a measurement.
{"formula": "Zn3Al2S6", "space_group": "R3", "property": "spontaneous polarisation and its reversal", "method": {"name": "r²SCAN, by the Berry phase along a path from a relaxed non-polar structure, at 0 K", "program": "The DFT code, with our own scripts for that structure, the path, the branch and the barrier", "known_error": "In our tests on 22 ferroelectric phases, the polarisation at 0 K was typically 28% from the one measured at finite temperature and usually too high, by half or more in all five with barriers under 5 meV per atom. At worst it was 6.6 times the measured one in SrBi₂Ta₂O₉ and 3.5 times in Sn₂P₂S₆, or 1.9 and 2.3 times other published values, which we took up only after seeing those misses. No measurement tests the barrier or the field."}, "notes": ["The polarisation is the change from the reference, a non-polar structure halfway to the reversed crystal, on the one branch that the Berry phase follows over 7 points of a path from there to the crystal, which are interpolated and not relaxed. It is the charge that this route carries, and one that moves other atoms, or turns whole molecules, can give another size or the opposite sign.", "The reference was relaxed with its symmetry held, and is given with its own axes, origin and order of sites.", "The shifts of the crystal's sites run from the reference to the crystal, and are measured from the mean of the S atoms.", "The reference is the top of the path. Another route could be easier.", "The ideal field comes from the path's steepest slope of the energy against the polarisation, with the whole crystal turning over at once. Real crystals switch at far lower fields, by moving the walls between domains, if they don't break down first.", "Of five far references that were found, DFT was given only the two that a learned potential, PET-OMat, chose after relaxing each itself. No value here is the potential's.", "References were sought only in the crystal's primitive cell. An antipolar order that needs a larger cell wasn't tried, and could lie far lower, even below the crystal.", "The remaining notes are on the crystal's structure and ground state.", "The gap in r²SCAN is typically 20 to 30% too narrow, by our tests."], "caution": "Some of these results are doubtful; see the notes after them.", "values": {"spontaneous_polarisation_μC_per_cm2": 62.6, "switching_barrier_upper_bound_meV_per_atom": 118, "polar_well_depth_upper_bound_meV_per_atom": 118, "ideal_switching_field_upper_bound_MV_per_cm": 38.8, "its_components_along_the_axes_μC_per_cm2": {"c": 62.6}, "quanta_between_branches_μC_per_cm2": {"c": 129}, "shifts_along_the_polarisation_Å": {"Zn": 0.77, "Al1": 1.02, "Al2": 0.53, "S1": -0.03, "S2": 0.28, "S3": -0.39, "S4": 0.05}, "reference_band_gap_eV": 2.18, "reference_energy_above_the_crystal_meV_per_atom": 118, "reference_structure": {"space_group": "R32", "cell": {"a": 6.799, "c": 17.128}, "sites": [["Zn", "9d", 0.3307, 0, 0], ["Al", "6c", 0, 0, 0.1817], ["S", "3a", 0, 0, 0], ["S", "6c", 0, 0, 0.3201], ["S", "9e", 0.3379, 0, 0.5]]}}, "structure": {"cell": {"a": 6.558, "c": 18.353}, "sites": [["Zn", "9b", 0.005, 0.3172, 0], ["Al", "3a", 0, 0, 0.1653], ["Al", "3a", 0, 0, 0.5019], ["S", "3a", 0, 0, 0.2898], ["S", "3a", 0, 0, 0.6268], ["S", "3a", 0, 0, 0.9505], ["S", "9b", 0.0148, 0.3352, 0.1276]], "relaxed_in": "r²SCAN", "starting_structure": "a calculated one from the Materials Project"}, "ground_state": {"method": "r²SCAN", "program": "dft", "energy_above_hull_meV_per_atom": 25, "magnetic_order": "none"}, "notes_on_the_results": {"notes": ["The path has a gap at every point that was calculated.", "The search went on to far references, which take a large shear, or a shift of over 1.2 Å for some atom or 0.56 Å as a root mean square. Their paths' values are printed only for comparison, since a real crystal may well not switch by so long a route.", "A far one, in space group P-1, lies 128 meV per atom above the crystal. Its unrelaxed path's barrier is 402 meV per atom, and it carries 66.5 μC/cm².", "A far one, in space group R-3m, lies 416 meV per atom above the crystal. Its unrelaxed path's barrier is 416 meV per atom, and it carries 62.6 μC/cm²."]}, "run_times": {"this_property": ["r²SCAN relaxation, 4 runs (11 atoms, 50 k-points): from 6 s (2 steps) to 16 s (10 steps) on 4 vCPUs, summing to 44 s.", "r²SCAN relaxation, 3 runs (11 atoms): from 5 s (196 k-points, 2 steps) to 22 s (48 k-points, 18 steps) on 16 vCPUs (AMD EPYC), summing to 34 s.", "r²SCAN single point (11 atoms, 6×6×6 k-mesh): 13 s on 4 vCPUs (Intel Xeon).", "r²SCAN single point (11 atoms, 210 k-points): 8 s on 16 vCPUs (AMD EPYC).", "r²SCAN single point with band energies, 5 runs (11 atoms): from 5 s (50 k-points, bands at 6 k-points) to 11 s (50 k-points, bands at 32 k-points) on 4 vCPUs, summing to 42 s.", "r²SCAN single point with band energies (11 atoms, 48 k-points, bands at 197 k-points): 9 s on 16 vCPUs (AMD EPYC).", "r²SCAN single point with Berry-phase polarisation, 26 runs (11 atoms): from 10 s (5×5×5 k-mesh) to 19 s (4×4×4 k-mesh) on 4 vCPUs, summing to 5.7 min.", "The learned potential PET-OMat, screening of polarisation-switching paths (11 atoms, 5 paths): 30 s on 4 vCPUs (AMD EPYC).", "Together these used 45 vCPU-minutes."]}}